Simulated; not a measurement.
{"formula": "C15H18ClNO4S", "space_group": "P2_1", "property": "relaxed structure and formation energy", "method": {"name": "r²SCAN+rVV10", "program": "dft", "known_error": "On molecular and organic crystals with hydrogen in our tests, none with a Hubbard U, it put 14 formation energies 0.1 eV per atom below their measured enthalpies, and made volumes 5% too small, on average. Its competing phases and elements may have used any of our builds. Put on one zero, their energies agreed within 0.13 meV per atom in nine of ten, but about one magnetic run in fifty ended in another state."}, "notes": ["The hull is built from a list of measured and predicted phases of these elements, in the same method. Most of those were relaxed by a learned potential and then loosely by DFT, which in a few left the potential's cell as it was.", "The formation energy leaves out zero-point energy, which matters with so much hydrogen.", "The cohesive energy is relative to free atoms, and not to free molecules.", "An organic compound can lie far above the hull and still keep, since its bonds change only over high barriers.", "The groups are judged by their atoms' distances, and leave out bonds to metals.", "A label such as C1 counts that element's sites, in the structure's order.", "The formation energy is relative to graphite, H₂ molecules, O₂ molecules, N₂ molecules, orthorhombic S₈ and Cl₂ molecules.", "Our list of phases has no other structure of this formula, so none was compared.", "In a crystal of molecules, the gap in r²SCAN+rVV10 was typically 35 to 45% narrower than by G₀W₀ in our tests."], "structure": {"cell": {"a": 6.254, "b": 10.529, "c": 12.053, "beta": 93.85}, "sites": [["C", "2a", -0.0127, 0.0073, 0.3702], ["C", "2a", 0.0304, 0.0132, 0.0148], ["C", "2a", 0.0199, 0.1372, 0.3838], ["C", "2a", 0.1437, 0.9351, 0.3231], ["C", "2a", 0.211, 0.4915, -0.0095], ["C", "2a", 0.2062, 0.194, 0.3507], ["C", "2a", 0.2208, 0.3987, 0.1761], ["C", "2a", 0.2412, 0.3331, 0.372], ["C", "2a", 0.2755, 0.3732, 0.9289], ["C", "2a", 0.2971, 0.9608, 0.7299], ["C", "2a", 0.3302, 0.9906, 0.2887], ["C", "2a", 0.3228, 0.6084, 0.949], ["C", "2a", 0.3607, 0.1202, 0.3032], ["C", "2a", 0.4845, 0.5, 0.3079], ["C", "2a", 0.4943, 0.5146, 0.4339], ["H", "2a", 0.0706, 0.0777, 0.9482], ["H", "2a", 0.0797, 0.0582, 0.094], ["H", "2a", 0.1014, 0.6947, 0.5798], ["H", "2a", 0.1193, 0.9252, 1.0071], ["H", "2a", 0.0934, 0.3761, 0.3984], ["H", "2a", 0.1574, 0.4619, 0.6045], ["H", "2a", 0.2002, 0.2888, 0.9609], ["H", "2a", 0.1483, 0.8373, 0.8092], ["H", "2a", 0.2243, 0.3826, 0.841], ["H", "2a", 0.2763, 0.6928, -0.0059], ["H", "2a", 0.2744, 0.6221, 0.8612], ["H", "2a", 0.368, 0.578, 0.4589], ["H", "2a", 0.3501, 0.0497, 0.5339], ["H", "2a", 0.4494, 0.3616, 0.9371], ["H", "2a", 0.449, 0.9327, 0.2513], ["H", "2a", 0.445, 0.5912, 0.2685], ["H", "2a", 0.5048, 0.1654, 0.277], ["H", "2a", 0.4968, 0.5979, 0.9585], ["O", "2a", 0.0795, 0.3204, 0.1494], ["O", "2a", 0.1394, 0.026, 0.7086], ["O", "2a", 0.2995, 0.4827, 0.1074], ["O", "2a", 0.298, 0.8531, 0.7857], ["N", "2a", 0.3169, 0.4076, 0.2795], ["S", "2a", 0.452, 0.3546, 0.4832], ["Cl", "2a", 0.101, 0.7732, 0.3062]], "relaxed_in": "r²SCAN+rVV10", "before_relaxation": {"source": "a measured one from the Crystallography Open Database", "space_group": "P2_1", "cell": {"a": 6.46, "b": 10.641, "c": 12.411, "beta": 94.52}, "sites": [["C", "2a", 0.0021, 0, 0.3654], ["C", "2a", 0.0195, 0.0363, 0.0002], ["C", "2a", 0.0368, 0.128, 0.38], ["C", "2a", 0.1505, 0.9326, 0.3162], ["C", "2a", 0.2095, 0.506, 0.0098], ["C", "2a", 0.2109, 0.1868, 0.3464], ["C", "2a", 0.2163, 0.4033, 0.1838], ["C", "2a", 0.2361, 0.3237, 0.3692], ["C", "2a", 0.2564, 0.3946, 0.9443], ["C", "2a", 0.309, 0.9591, 0.7165], ["C", "2a", 0.3229, 0.9896, 0.2816], ["C", "2a", 0.3316, 0.6209, 0.975], ["C", "2a", 0.3575, 0.1167, 0.298], ["C", "2a", 0.477, 0.4911, 0.3161], ["C", "2a", 0.4827, 0.5031, 0.4375], ["H", "2a", 0.0483, 0.0989, 0.9477], ["H", "2a", 0.0583, 0.0677, 0.0714], ["H", "2a", 0.0604, 0.6755, 0.5864], ["H", "2a", 0.0975, 0.9616, 0.9877], ["H", "2a", 0.1036, 0.3583, 0.3887], ["H", "2a", 0.1163, 0.4614, 0.6121], ["H", "2a", 0.1705, 0.3255, 0.9629], ["H", "2a", 0.1815, 0.8418, 0.7869], ["H", "2a", 0.2293, 0.4139, 0.869], ["H", "2a", 0.2943, 0.6931, 0.0156], ["H", "2a", 0.2992, 0.6362, 0.8993], ["H", "2a", 0.376, 0.5603, 0.4583], ["H", "2a", 0.383, 0.0334, 0.5329], ["H", "2a", 0.3999, 0.3721, 0.9586], ["H", "2a", 0.4183, 0.9423, 0.2465], ["H", "2a", 0.4364, 0.5725, 0.2842], ["H", "2a", 0.4776, 0.1544, 0.2768], ["H", "2a", 0.4777, 0.6052, 0.9883], ["O", "2a", 0.0721, 0.3309, 0.1573], ["O", "2a", 0.1592, 0.0199, 0.6891], ["O", "2a", 0.2916, 0.4884, 0.1216], ["O", "2a", 0.302, 0.8561, 0.7744], ["N", "2a", 0.3167, 0.4016, 0.2848], ["S", "2a", 0.4357, 0.3459, 0.4836], ["Cl", "2a", 0.1156, 0.7716, 0.2961]]}}, "values": {"formation_energy_eV_per_atom": -0.283, "energy_above_hull_meV_per_atom": 191, "cohesive_energy_eV_per_atom": 4.74, "band_gap_eV": 4.03, "gap_is_direct": true, "least_direct_gap_eV": 4.03, "density_g_per_cm3": 1.44, "volume_Å3_per_atom": 9.9, "magnetic_order": "none", "covalent_groups_of_non_metals_per_formula_unit": {"C15H18ClNO4S": 1}, "dimensions_of_bonding": 0, "is_polar": true, "nearest_neighbours_Å": {"H–O": 1.01, "C–H": 1.08, "C–O": 1.21, "C–N": 1.35, "C–C": 1.39, "C–Cl": 1.74, "C–S": 1.81}, "neighbours": {"C1, C3, C11 and C13": "1 H at 1.08 to 1.09 Å and 2 C at 1.39 Å (C–C–C 119 to 121°)", "C2, C9 and C12": "3 H at 1.09 Å and 1 C at 1.52 Å", "C4": "2 C at 1.39 Å (121° apart) and 1 Cl at 1.74 Å", "C5": "1 O at 1.48 Å and 3 C at 1.52 Å", "C6": "3 C (2 at 1.39 and 1 at 1.50 Å)", "C7": "2 O at 1.23 and 1.33 Å and 1 N at 1.35 Å", "C8": "1 H at 1.10 Å, 1 N at 1.47 Å, 1 C at 1.50 Å (N–C–C 116°) and 1 S at 1.83 Å", "C10": "2 O at 1.21 and 1.32 Å (125° apart) and 1 C at 1.53 Å", "C14": "1 H at 1.09 Å, 1 N at 1.45 Å and 2 C at 1.52 and 1.53 Å", "C15": "2 H at 1.09 Å (110° apart), 1 C at 1.52 Å and 1 S at 1.81 Å (C–C–S 104°)", "H1, H2, H3, H4, H5, H6, H7, H9, H10, H11, H12, H13, H14, H15, H16, H17 and H18": "1 C at 1.08 to 1.10 Å", "H8": "1 O at 1.01 Å, facing 1 O at 1.55 Å (O–H···O 176°)", "O1 and O2": "1 C at 1.21 to 1.23 Å", "O3": "2 C at 1.33 and 1.48 Å (120° apart)", "O4": "1 H at 1.01 Å and 1 C at 1.32 Å", "N": "3 C (1 at 1.35, 1 at 1.45 and 1 at 1.47 Å)", "S": "2 C at 1.81 and 1.83 Å (89° apart)", "Cl": "1 C at 1.74 Å"}, "lowest_mixture_of_other_formulas": [{"formula": "C", "share_of_atoms": 0.338}, {"formula": "H2O", "space_group": "R-3", "share_of_atoms": 0.3, "formation_energy_eV_per_atom": -1.067, "structure_is_from": "the Materials Project"}, {"formula": "CH4", "space_group": "I-43m", "share_of_atoms": 0.188, "formation_energy_eV_per_atom": -0.258, "structure_is_from": "the Materials Project"}, {"formula": "NH4Cl", "space_group": "P-43m", "share_of_atoms": 0.15, "formation_energy_eV_per_atom": -0.706, "structure_is_from": "the Materials Project"}, {"formula": "S", "share_of_atoms": 0.025}], "energy_above_that_mixture_meV_per_atom": 191}, "measured": ["Measured at an unlisted temperature: a = 6.460 Å, b = 10.641 Å, c = 12.411 Å and β = 94.52° (Ding, Acta Crystallographica E, 2010; COD 2227532). The relaxed volume is 6.9% smaller. In the measured cell, the relaxed fractional coordinates put the farthest atom 0.50 Å from its measured place."], "notes_on_the_results": {"notes": ["DFT reaches this structure both by itself and after a learned potential has taken the relaxation's first steps. No distortion of lower symmetry was looked for, except any that an order of spins or orbitals brings, so the crystal may be unstable against one.", "Its volume ends 7% smaller than in the measured structure from which it began. The calculation leaves out thermal and zero-point expansion.", "The strongest bonds, judged by their lengths, form separate C₁₅H₁₈O₄NSCl groups, and the shortest contact between those is H–O at 1.55 Å. Between atoms other than H it is O–O at 2.56 Å.", "No moments survive from a start with parallel spins.", "The band gap is direct, at the zone-boundary point k = (0.5, 0, 0). The valence bands are as high at the zone-boundary point k = (0.5, 0, −0.5), to within 0.01 eV. Here k is in the reciprocal axes of the conventional cell."]}, "run_times": {"relaxation_and_ground_state": ["The learned potential PET-MAD, first guess at the structure, which DFT may not use (80 atoms): 58 s on 4 vCPUs (AMD EPYC).", "r²SCAN+rVV10 single point, 2 runs (80 atoms, 12 k-points, spin-polarised): 33 s each on 16 vCPUs (Intel Xeon).", "r²SCAN+rVV10 relaxation, 3 runs (80 atoms): from 26 s (54 k-points, 2 steps) to 76 s (12 k-points, 15 steps) on 16 vCPUs, summing to 2.4 min.", "r²SCAN+rVV10 single point with band energies, 2 runs (80 atoms, 16 k-points): 30 s (bands at 20 k-points) and 92 s (bands at 61 k-points) on 16 vCPUs.", "Together these used 92 vCPU-minutes."]}}